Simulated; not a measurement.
{"formula": "C14H7Cl2FN2O3", "space_group": "P-1", "property": "relaxed structure and formation energy", "method": {"name": "r²SCAN+rVV10", "program": "dft", "known_error": "On molecular and organic crystals with hydrogen in our tests, none with a Hubbard U, it put 14 formation energies 0.1 eV per atom below their measured enthalpies, and made volumes 5% too small, on average. Its competing phases and elements may have used any of our builds. Put on one zero, their energies agreed within 0.13 meV per atom in nine of ten, but about one magnetic run in fifty ended in another state."}, "notes": ["The hull is built from a list of measured and predicted phases of these elements, in the same method. Most of those were relaxed by a learned potential and then loosely by DFT, which in a few left the potential's cell as it was.", "The formation energy leaves out zero-point energy, which matters with so much hydrogen.", "The cohesive energy is relative to free atoms, and not to free molecules.", "An organic compound can lie far above the hull and still keep, since its bonds change only over high barriers.", "The groups are judged by their atoms' distances, and leave out bonds to metals.", "A label such as C1 counts that element's sites, in the structure's order.", "The formation energy is relative to graphite, H₂ molecules, O₂ molecules, N₂ molecules, Cl₂ molecules and F₂ molecules.", "Our list of phases has no other structure of this formula, so none was compared.", "In a crystal of molecules, the gap in r²SCAN+rVV10 was typically 35 to 45% narrower than by G₀W₀ in our tests."], "caution": "Some of these results are doubtful; see the notes after them.", "values": {"formation_energy_eV_per_atom": -0.217, "energy_above_hull_meV_per_atom": 345, "cohesive_energy_eV_per_atom": 5.25, "band_gap_eV": 2.37, "gap_is_direct": true, "least_direct_gap_eV": 2.37, "density_g_per_cm3": 1.76, "volume_Å3_per_atom": 11.12, "magnetic_order": "none", "covalent_groups_of_non_metals_per_formula_unit": {"C14H7Cl2FN2O3": 1}, "dimensions_of_bonding": 0, "is_polar": false, "nearest_neighbours_Å": {"C–H": 1.08, "C–O": 1.22, "C–N": 1.32, "C–F": 1.35, "C–C": 1.38, "C–Cl": 1.73}, "neighbours": {"C1": "1 F at 1.35 Å and 2 C at 1.38 and 1.40 Å", "C2": "3 C (1 at 1.40, 1 at 1.41 and 1 at 1.46 Å)", "C3": "1 H at 1.10 Å, 1 O at 1.22 Å and 1 C at 1.46 Å (O–C–C 125°)", "C4, C6 and C12": "1 H at 1.08 Å and 2 C at 1.38 to 1.39 Å (C–C–C 118 to 120°)", "C5 and C9": "2 C at 1.39 to 1.41 Å and 1 N at 1.42 to 1.43 Å", "C7": "1 N at 1.32 Å, 1 C at 1.40 Å (N–C–C 123°) and 1 Cl at 1.73 Å", "C8": "1 H at 1.08 Å, 1 N at 1.33 Å and 1 C at 1.39 Å (N–C–C 121°)", "C10": "2 C at 1.38 and 1.39 Å (119° apart) and 1 Cl at 1.73 Å", "C11": "1 O at 1.36 Å and 2 C at 1.39 and 1.40 Å", "C13": "1 O at 1.22 Å, 1 N at 1.39 Å and 1 C at 1.51 Å", "C14": "2 H at 1.08 and 1.09 Å (110° apart), 1 O at 1.44 Å and 1 C at 1.51 Å (O–C–C 107°)", "H1, H2, H3, H4, H5, H6 and H7": "1 C at 1.08 to 1.10 Å", "O1 and O3": "1 C at 1.22 Å", "O2": "2 C at 1.36 and 1.44 Å (110° apart)", "N1": "2 C at 1.32 and 1.33 Å (120° apart)", "N2": "3 C (1 at 1.39, 1 at 1.42 and 1 at 1.43 Å)", "Cl1 and Cl2": "1 C at 1.73 Å", "F": "1 C at 1.35 Å"}, "lowest_mixture_of_other_formulas": [{"formula": "C", "share_of_atoms": 0.419}, {"formula": "NH4Cl", "space_group": "P-43m", "share_of_atoms": 0.362, "formation_energy_eV_per_atom": -0.706, "structure_is_from": "the Materials Project"}, {"formula": "CO2", "space_group": "Pa-3", "share_of_atoms": 0.155, "formation_energy_eV_per_atom": -1.384, "structure_is_from": "the Materials Project"}, {"formula": "CF4", "space_group": "C2/c", "share_of_atoms": 0.043, "formation_energy_eV_per_atom": -2.036, "structure_is_from": "the Materials Project"}, {"formula": "C2Cl6", "space_group": "Pnma", "share_of_atoms": 0.011, "formation_energy_eV_per_atom": -0.301, "structure_is_from": "the Materials Project"}, {"formula": "N2", "space_group": "P4_2/mnm", "share_of_atoms": 0.009, "formation_energy_eV_per_atom": -0.047, "structure_is_from": "the Materials Project"}], "energy_above_that_mixture_meV_per_atom": 345}, "structure": {"cell": {"a": 8.467, "b": 9.208, "c": 9.7, "alpha": 65.64, "beta": 76.98, "gamma": 70.14}, "sites": [["C", "2i", -0.0015, 0.4234, 0.3786], ["C", "2i", 0.0528, 0.7151, 0.5162], ["C", "2i", 0.0736, 0.1429, 0.5733], ["C", "2i", 0.1006, 0.4447, 0.7268], ["C", "2i", 0.2192, 0.7147, 0.518], ["C", "2i", 0.2586, 0.4533, 0.7343], ["C", "2i", 0.2491, 0.0361, 0.1395], ["C", "2i", 0.2342, 0.9528, 0.9517], ["C", "2i", 0.2774, 0.8746, 0.2483], ["C", "2i", 0.2607, 0.7891, 0.0517], ["C", "2i", 0.3145, 0.5892, 0.6341], ["C", "2i", 0.2841, 0.7492, 0.2012], ["C", "2i", 0.437, 0.8548, 0.4373], ["C", "2i", 0.4615, 0.7705, 0.604], ["H", "2i", 0.0546, 0.3408, 0.8064], ["H", "2i", 0.1967, 0.1649, 0.5632], ["H", "2i", 0.2161, 0.9872, 0.8343], ["H", "2i", 0.3379, 0.3548, 0.8196], ["H", "2i", 0.3087, 0.6221, 0.2802], ["H", "2i", 0.3588, 0.8282, 0.6725], ["H", "2i", 0.4182, 0.2278, 0.3766], ["O", "2i", 0.0526, 0.0067, 0.6517], ["O", "2i", 0.4661, 0.6, 0.6479], ["O", "2i", 0.4693, 0.071, 0.6592], ["N", "2i", 0.2299, 0.0725, -0.0032], ["N", "2i", 0.2988, 0.831, 0.4034], ["Cl", "2i", 0.2315, 0.2031, 0.1861], ["Cl", "2i", 0.2657, 0.6364, -0.0103], ["F", "2i", 0.1575, 0.4256, 0.3777]], "relaxed_in": "r²SCAN+rVV10", "before_relaxation": {"source": "a measured one from the Crystallography Open Database", "space_group": "P-1", "cell": {"a": 8.464, "b": 9.559, "c": 10.034, "alpha": 63.03, "beta": 77.88, "gamma": 71.22}, "sites": [["C", "2i", 0.01, 0.4221, 0.3766], ["C", "2i", 0.0452, 0.7132, 0.5167], ["C", "2i", 0.0763, 0.1508, 0.5871], ["C", "2i", 0.0806, 0.4516, 0.7388], ["C", "2i", 0.2077, 0.7154, 0.5278], ["C", "2i", 0.2353, 0.4621, 0.754], ["C", "2i", 0.2512, 0.0355, 0.1506], ["C", "2i", 0.2626, 0.9569, 0.9637], ["C", "2i", 0.2798, 0.875, 0.2607], ["C", "2i", 0.288, 0.7949, 0.0656], ["C", "2i", 0.296, 0.5938, 0.6509], ["C", "2i", 0.2993, 0.7524, 0.2159], ["C", "2i", 0.4278, 0.8541, 0.4535], ["C", "2i", 0.449, 0.7693, 0.62], ["H", "2i", 0.0388, 0.3605, 0.8058], ["H", "2i", 0.1762, 0.1712, 0.5942], ["H", "2i", 0.2578, 0.9844, 0.8608], ["H", "2i", 0.2995, 0.3794, 0.8346], ["H", "2i", 0.3199, 0.6419, 0.2865], ["H", "2i", 0.3564, 0.8226, 0.6738], ["H", "2i", 0.4439, 0.2254, 0.3598], ["O", "2i", 0.0577, 0.0152, 0.6637], ["O", "2i", 0.448, 0.6024, 0.6699], ["O", "2i", 0.4781, 0.0702, 0.6397], ["N", "2i", 0.2447, 0.0752, 0.0068], ["N", "2i", 0.2913, 0.8318, 0.4157], ["Cl", "2i", 0.2172, 0.1973, 0.1967], ["Cl", "2i", 0.308, 0.6466, 0.0048], ["F", "2i", 0.1666, 0.4268, 0.3857]]}}, "measured": ["Measured at 87 K: a = 8.464 Å, b = 9.559 Å, c = 10.034 Å, α = 63.03°, β = 77.88° and γ = 71.22° (Journal of Organic Chemistry, 2010; COD 4025836). The relaxed volume is 5.6% smaller. In the measured cell, the relaxed fractional coordinates put the farthest atom 0.47 Å from its measured place."], "notes_on_the_results": {"notes": ["DFT reaches this structure both by itself and after a learned potential has taken the relaxation's first steps. No distortion of lower symmetry was looked for, except any that an order of spins or orbitals brings, so the crystal may be unstable against one.", "The crystal's relaxation moved far from the starting structure.", "Its volume ends 6% smaller than in the measured structure from which it began. The calculation leaves out thermal and zero-point expansion.", "The strongest bonds, judged by their lengths, form separate C₁₄H₇O₃N₂Cl₂F groups, and the shortest contact between those is H–O at 2.25 Å. Between atoms other than H it is C–O at 3.05 Å.", "No moments survive from a start with parallel spins.", "The band gap is direct, at the zone-boundary point k = (0.5, 0.5, 0.5). The valence bands are as high at the zone-boundary point k = (0, 0.5, 0.5), to within 0.01 eV. Here k is in the reciprocal axes of the conventional cell."]}, "run_times": {"relaxation_and_ground_state": ["The learned potential PET-MAD, first guess at the structure, which DFT may not use (58 atoms): 45 s on 4 vCPUs (AMD EPYC).", "r²SCAN+rVV10 single point, 2 runs (58 atoms, 18 k-points, spin-polarised): 18 to 23 s each on 16 vCPUs (AMD EPYC).", "r²SCAN+rVV10 relaxation, 5 runs (58 atoms): from 10 s (18 k-points, 2 steps) to 47 s (18 k-points, 17 steps) on 16 vCPUs (AMD EPYC), summing to 2.1 min.", "r²SCAN+rVV10 single point with band energies, 2 runs (58 atoms, 18 k-points): 16 s (bands at 30 k-points) and 23 s (bands at 68 k-points) on 16 vCPUs (AMD EPYC).", "Together these used 58 vCPU-minutes."]}}